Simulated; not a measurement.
{"formula": "Ba2Ni2Au", "space_group": "Immm", "property": "optical response and colour of a metal", "method": {"name": "r²SCAN", "program": "dft", "known_error": "In our tests on 21 metals, its reflectance near 633 nm missed the measured one by 4 percentage points in the median, but by 19 to 28 in copper, TiN and AuAl₂, and in an earlier test by 38 in VN."}, "notes": ["The spectrum is that of independent particles, without local fields or spin–orbit coupling. The free electrons' damping isn't calculated, but taken as 0.1 eV. The transitions between bands are smeared by 0.1 eV, and their lifetimes, which would smooth peaks and dips, are left out.", "A reflectance is a flat surface's at normal incidence, and the colour is that of its mirror reflection in daylight. They and ε are means over polarisations. The film is free-standing and has that mean ε, and the sunlight is AM1.5G. The sphere is far smaller than the wavelength, and a value for a range is a mean over photon energy. The dip is the lowest clear local minimum from 390 to 750 nm, and its place is only rough.", "r²SCAN puts the filled d bands of Au too high, so any transitions from them begin too low, in a true metal by some tenths of an eV.", "The lowest plasmon is taken as the first energy at which ε₁ rises through zero with an ε₂ under 2, or under 5 if that zero is sharp. The strongest peak of energy loss can lie far higher. Over 8 eV ε₁ often grazes zero, so the plasmon can be many eV wide, and another zero could have counted. Its energy hasn't been tested against measurement."], "values": {"unscreened_plasma_energy_of_free_electrons_eV": 3.03, "least_unscreened_plasma_energy_over_polarisations_eV": 1.74, "polarisation_of_plasmon_and_onset": "along a", "lowest_plasmon_eV": 8.64, "interband_onset_eV": null, "reflectance_percent": {"450 nm": 51, "550 nm": 51, "633 nm": 50, "650 nm": 50}, "permittivity_at_633_nm": {"ε1": 1.3, "ε2": 16}, "dip_in_reflectance": {"wavelength_nm": 390, "reflectance_percent": 46}, "interband_ε2": {"0.5 eV": 48, "0.75 eV": 33, "1 eV": 21, "1.25 eV": 19, "1.5 eV": 17, "2 eV": 16, "3 eV": 9.6, "5 eV": 5.8}, "colour_CIELAB": {"L*": 76, "a*": -1, "b*": 0, "C*": 1}, "sunlight_absorbed_by_an_opaque_piece_percent": 47, "daylight_through_a_10_nm_film_percent": 29, "width_of_hyperbolic_range_eV": 0.0, "absorption_of_a_small_sphere_in_water_um2_per_um3": {"400 to 700 nm": 19, "700 to 1350 nm": 6.3}, "mean_interband_ε2_from_800_to_2500_nm": 26}, "structure": {"cell": {"a": 4.648, "b": 5.556, "c": 9.47}, "sites": [["Ba", "4i", 0, 0, 0.3082], ["Ni", "4g", 0, 0.2186, 0], ["Au", "2b", 0, 0.5, 0.5]], "relaxed_in": "r²SCAN", "starting_structure": "a guess, made by putting other elements into a known structure and scaling its cell"}, "ground_state": {"method": "r²SCAN", "program": "dft", "energy_above_hull_meV_per_atom": 181, "magnetic_order": "none"}, "notes_on_the_results": {"notes": ["The free electrons' plasma energy is 3.03 eV (3.8 along a, 3.1 along b and 1.7 along c). The plasmon is given for light polarised along a, where the crystal conducts best. That polarisation's ε₁ first rises through zero at 5.55 eV, but with an ε₂ of 3.3 that is too damped to count as a plasmon. With such a loss a zero counts only if its width is under a fifth of its energy, and this one's width is more than that energy. The lowest zero that is sharp, or has little loss, is the plasmon at 8.64 eV.", "Up to 8 eV, the mean ε₂ of the transitions between bands has a local peak of 6.1 at 5.2 eV. For light polarised along a, the ε₂ of the transitions between bands is already over 1 at 0.3 eV, the lowest energy that is looked at, so no onset is given. A clear window, in which it stays under 1 just above the plasmon, is looked for only where the plasmon lies under 5 eV.", "At 633 nm, by axis, ε is −2.1 + 17i along a, −0.28 + 15i along b and 6.3 + 17i along c. Depending on the polarisation, it reflects 53% along a, 50% along b and 46% along c, a contrast of 7 points.", "Between 0.5 and 5 eV, a small sphere of it in water absorbs with its most prominent peak at 4.08 eV, where its cross-section for each volume is 83 μm² per μm³ and ε is −3.5 + 4.2i for the polarisation that absorbs most. The sphere's plasmon needs ε₁ near −3.5 and a small ε₂.", "From 0.3 eV, the lowest energy that is looked at, to 3.23 eV, ε₁ is negative for one polarisation and positive for another, and that is the widest of several such stretches. But to count as hyperbolic it has to be larger in size than ε₂ in both, and no such range is 0.05 eV wide. Within that stretch it comes nearest at 0.93 eV, where ε is −21 + 35i along a, −3.4 + 23i along b and 9.3 + 15i along c."]}, "run_times": {"this_property": ["r²SCAN single point with independent-particle optics (5 atoms, 576 k-points, 288-point k-mesh for the optics, 93 bands, k·p interpolation between the k-points): 66 s on 4 vCPUs (AMD EPYC)."]}}